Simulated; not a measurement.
{"formula": "CuAg2Zn", "space_group": "P4mm", "property": "plasma frequency and Fermi velocity", "method": {"name": "r²SCAN", "program": "The DFT code and BoltzTraP2 26.3.1", "known_error": "In our tests on 28 metals, its plasma frequencies missed the measured ones by 13% in the median and were mostly too high, most of all in the magnets Fe and FeSn, at 1.7 and 2.6 times the measured."}, "notes": ["BoltzTraP2 interpolated the bands from 720 irreducible k-points. The sums over the Fermi surface are at 300 K, without spin–orbit coupling. The plasma frequency is Drude's, unscreened. All electrons are taken to have one mean free path λ, which isn't calculated. Correlations that make electrons heavier are left out."], "values": {"plasma_frequency_eV": 8.66, "rms_fermi_velocity_1e5_m_per_s": 12.7, "resistivity_times_mean_free_path_1e-16_ohm_m2": 8.49, "lowest_plasma_frequency_eV": 8.24, "highest_plasma_frequency_eV": 8.87, "resistivity_times_mean_free_path_along_best_axis_1e-16_ohm_m2": 7.98, "resistivity_times_mean_free_path_along_worst_axis_1e-16_ohm_m2": 9.75}, "structure": {"cell": {"a": 2.912, "c": 7.027}, "sites": [["Cu", "1a", 0, 0, 0], ["Ag", "1a", 0, 0, 0.4602], ["Ag", "1b", 0.5, 0.5, 0.7525], ["Zn", "1b", 0.5, 0.5, 0.2027]], "relaxed_in": "r²SCAN", "starting_structure": "a calculated one from the Alexandria database"}, "ground_state": {"method": "r²SCAN", "program": "dft", "energy_above_hull_meV_per_atom": 53, "magnetic_order": "none"}, "notes_on_the_results": {"notes": ["The plasma frequency is 8.87 eV in the ab plane and 8.24 along c, with a root mean square of 8.66. On their own k-mesh, these sums have 0.27 states per eV and atom at the Fermi level.", "The resistivity times λ is 7.98 × 10⁻¹⁶ Ω m² in the ab plane and 9.75 along c, with a harmonic mean of 8.49.", "The remaining notes are on the crystal's structure and ground state.", "The crystal's relaxation began in space group Pmm2 with 4 atoms in the primitive cell, and ended within 0.03 Å of the higher symmetry of space group P4mm."]}, "run_times": {"this_property": ["r²SCAN single point with band energies, 5 runs (4 atoms, 726 k-points): from 18 s (bands at 126 k-points) to 59 s (bands at 720 k-points) on 4 vCPUs (Intel Xeon), summing to 2.6 min.", "BoltzTraP2, band interpolation and Boltzmann transport, 3 runs (4 atoms, 4 bands): from 8 s (126 irreducible k-points) to 10 s (720 irreducible k-points) on 4 vCPUs (Intel Xeon), summing to 26 s.", "Together these used 12 vCPU-minutes."]}}